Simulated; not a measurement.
{"property": "capture of carriers at a defect's level", "host": "monoclinic HfO₂", "formula": "HfO2", "space_group": "P2_1/c", "defect": "In on a site of Hf next to S on a site of O", "symbol": "In_Hf–S_O", "level": "(+3/+2)", "lies_on": "site 2 of O's 2 kinds (3 Hf at a mean 2.08 Å in the crystal)", "method": "Every value is calculated by DFT, and not measured, in our plane-wave PAW DFT code. Each is under its method's name: the screened hybrid HSE06; DD-r²SCAN, which is r²SCAN with a share of 1/ε∞ = 0.22 of unscreened exact exchange; the middle-range hybrid HISS; or plain r²SCAN, whose gap is too narrow. The cell has 144 sites, on r²SCAN's lattice, with one mean-value k-point and smooth cutoffs centred on 510 eV (HSE06 and HISS) and 540 eV (DD-r²SCAN and r²SCAN). Each charge's start came from a search of many sites, shapes and spins in r²SCAN and HSE06, on an earlier build. HSE06 relaxed those starts. To find two states that a downhill path joins, one charge's structure is then given the other charge and relaxed. Each method relaxed both states at those spins, and followed each along the line through the minima, with closed shells kept unpolarised. Lower electronic states were searched for at both minima's structures, and not at the other points. The points take a looser SCF tolerance than the default, which moved a test's energy by under 0.2 meV. Where the carrier leaves its orbital on the defect, the difference of the two curves is extended as a straight line. Levels have Kumagai and Oba's correction (Phys. Rev. B 89, 195205), and count from that method's own band edges. The ions beyond the cell are added, as a second vibration that a point charge displaces, to the relaxation energies, Huang–Rhys factors, light, barriers and cross-sections. Cross-sections follow Alkauskas, Yan and Van de Walle (Phys. Rev. B 90, 075202), on each method's anharmonic curves. All take HSE06's electron–phonon coupling with the bands within 26 meV of the edge, uncorrected for the cell's charge, and a point charge's Sommerfeld factor at HSE06's harmonic mean mass. That analysis is by our own code. There is no spin–orbit coupling, dispersion term, vibrational entropy or narrowing of the gap by vibrations.", "lab_check": {"result": "This kind missed most of the marks that were set before it was compared with measurements. Only its levels passed. The figures are HSE06's, mostly for Si, Ge and GaN, and no gate oxide or silicon nitride was checked.", "levels": "Passed in HSE06 and DD-r²SCAN, and missed in the other two. 55 of 57 were found, and missed by 0.13 eV on average (10% of the gap), and by up to 0.67. DD-r²SCAN's missed by 0.13, HISS's by 0.18 and r²SCAN's by 0.28. Differences within a host missed by 0.14 eV, which is 90% of their mean size, though those over 0.2 eV had the right sign in 93% of pairs. The only three in oxides (Ga₂O₃ and ZnO) were all about 0.4 eV too shallow (34 to 71% of their depth). HSE06's gaps of GaN and AlN are 8% too narrow, and the other hybrids' 5 to 16% too wide. Oxides' gaps may be further off.", "relaxation_energies": "Missed. 20 were too large by 0.17 eV on average (53% of the measured mean), as an offset and not a factor, and the other hybrids' were larger still. In GaN about 0.07 eV of that comes from how the measured ones are defined. Changes within a host were good to 28%, and those over 0.1 eV had the right sign in 96% of pairs. Ten phonon energies were 37% too low, largely as they leave out the ions beyond the cell.", "light": "Missed. All 16 energies were too low, by 0.45 eV on average (17%; DD-r²SCAN's missed by 12% and HISS's by 11%) and by up to 1.3 in ZnO, though changes over 0.2 eV within a host all had the right sign. Ten widths in GaN were within 11% on average, but their order was unreliable.", "cross_sections": "Missed badly. 30 of 44 got a value. The 16 that release under three times their relaxation energy were off by a median factor of 10, and by up to 10⁵. The other 14 were off by a median factor of about 6,000, and by up to 10¹⁰ or more, nearly all too low, as were all 7 at attractive centres.", "barriers": "Missed. The cross-sections' own had a value for only 11, which missed by 0.02 eV on average, or as much as their size. Of the 16 classical barriers on the curves, 8 were under 0.1 eV, and the rest were 0.12 to 2.3 eV. So a high barrier or a small cross-section here doesn't show that the real capture is slow."}, "known_error": "A random sample, of 69 levels of 25 defects, was repeated in HSE06 in a cell about twice as large, at one k-point. In gaps over 2 eV the levels moved by 0.3% of the gap on average, the relaxation energies by 1.5% of their mean and the barriers by 5% of theirs. In narrower gaps those were 1.3%, 7% and 27%, the last mostly in a few cases. Cross-sections typically moved under twofold, but at worst by over 10⁵ (in Ge). By the later, fuller set of those repeats, about one in nine distances between the minima, and one in seven Huang–Rhys factors, moved by 10% or more. Searching 26 crossings in all coordinates changed their barriers by about 20% of their mean, and lowered 5 by over 0.1 eV. In a small cell, VASP's HSE06 repeated 172 sums of the two relaxation energies to 0.3% of their mean in the wider gaps, and to 0.5% in the narrower. In one more it ended in another electronic state, and was 55% higher. A barrier that rests on an extended curve is rough. Searching 61 defects again, with three times the random moves, found a lower state at 7 of their 183 stable charges (4%).", "definitions": "Q is the mass-weighted distance along the straight line from the higher charge's minimum (x = 0) to the lower's (x = 1). A charge's relaxation energy is its energy at the other's structure above its own minimum. Its phonon energy is from the cell's curvature along Q about that minimum, and its Huang–Rhys factor counts the phonons in its relaxation. A barrier on the curves is the least classical energy at which the two states meet, with the carrier at its band's edge. Tunnelling or a crossing off the line can make a real activation energy far lower, and a repulsive centre's field adds to it. Marcus's is (released − λ)²/4λ, for the mean relaxation energy λ, where the two are within twofold. A capture is inverted if it releases more than the final charge's relaxation energy. Light's energies are vertical ones, between the level and that band's edge. They're given where they lie in the gap and both charges keep the carrier on the defect, and don't show that it glows. A width is at half height, for a Gaussian. It takes one vibration along the line for all those in the cell, and so is narrower than they would give wherever soft and stiff ones both take part. A cross-section is for direct capture by many phonons alone, into one final structure, and is the coefficient over √(3kT/m), with the density-of-states mass. It leaves out capture through excited or hydrogen-like states, other vibrations, Auger capture and light, so a real one can be far larger. The carrier is taken to be in its band, though many oxides trap holes by themselves. A host's atom between the sites, with an empty site beside it, has sometimes just swung aside by about 1 Å, with its bonds whole. A small v is a vacancy.", "notes_with_values_in_HSE06_unless_they_name_another_method": ["In this host HSE06 traps a hole with no defect, about 0.11 eV from its band's edge. So a defect binds one only by as much as its level is deeper than that.", "Some of these results are doubtful; see the notes after them."], "band_gap_eV": {"HSE06": 5.72, "DD-r²SCAN": 6.58, "HISS": 6.58, "r²SCAN": 4.59}, "level_above_valence_band_eV": {"HSE06": 2.12, "DD-r²SCAN": 2.47, "HISS": 2.76, "r²SCAN": 1.16}, "distance_between_the_minima_u½Å": {"HSE06": 4.5, "DD-r²SCAN": 4.39, "HISS": 4.51, "r²SCAN": 4.57}, "longest_move_of_an_atom_Å": {"HSE06": 0.47, "DD-r²SCAN": 0.46, "HISS": 0.46, "r²SCAN": 0.47}, "part_of_each_relaxation_energy_from_ions_beyond_the_cell_eV": 0.28, "states": [{"charge": 3, "net_spin_μB": 0, "structure_in_HSE06": "One S lies between the sites, with 2 O at 1.58 to 1.60 Å, 3 Hf at 2.49 to 3.04 Å and 1 In at 2.72 Å. One In lies 0.33 Å from a 7-fold site of Hf, with 6 O at 2.06 to 2.55 Å and 1 S at 2.72 Å. A 3-fold site of O is empty, 1.18 Å from the S and 2.34 Å from the In. Those two atoms are 2.72 Å apart.", "relaxation_energy_eV": {"HSE06": 2.18, "DD-r²SCAN": 2.28, "HISS": 2.57, "r²SCAN": 1.76}, "phonon_energy_meV": {"HSE06": 38, "DD-r²SCAN": 40, "HISS": 41, "r²SCAN": 37}, "Huang_Rhys_factor": {"HSE06": 53.0, "DD-r²SCAN": 54.0, "HISS": 59.0, "r²SCAN": 44.0}}, {"charge": 2, "net_spin_μB": 1, "structure_in_HSE06": "One S lies between the sites, with 2 O at 1.67 to 2.03 Å, 2 Hf at 2.50 to 2.61 Å and 1 In at 2.72 Å. One In lies on a 7-fold site of Hf, with 6 O at 2.07 to 2.34 Å and 1 S at 2.72 Å. A 3-fold site of O is empty, 1.47 Å from the S and 2.28 Å from the In. Those two atoms are 2.72 Å apart.", "relaxation_energy_eV": {"HSE06": 2.36, "DD-r²SCAN": 2.49, "HISS": 2.53, "r²SCAN": 2.33}, "phonon_energy_meV": {"HSE06": 31, "DD-r²SCAN": 32, "HISS": 32, "r²SCAN": 29}, "Huang_Rhys_factor": {"HSE06": 70.0, "DD-r²SCAN": 72.0, "HISS": 74.0, "r²SCAN": 74.0}}], "electron_capture": {"reaction": "In_Hf–S_O(+3) + e⁻ → In_Hf–S_O(+2)", "centre": "attractive", "energy_released_eV": {"HSE06": 3.6, "DD-r²SCAN": 4.11, "HISS": 3.82, "r²SCAN": 3.43}, "barrier_on_the_curves_eV": {"HSE06": "not found, as the level stops moving", "DD-r²SCAN": "not found, as the level stops moving", "HISS": "not found, as the level stops moving", "r²SCAN": "not found, as the level stops moving"}, "Marcus's_barrier_eV": {"HSE06": 0.2, "DD-r²SCAN": 0.31, "HISS": 0.16, "r²SCAN": 0.23}, "emitted_light_eV": {"HSE06": 1.25, "DD-r²SCAN": 1.61, "HISS": 1.29, "r²SCAN": 1.09}, "absorbed_light_that_frees_the_carrier_eV": {"DD-r²SCAN": 6.38, "HISS": 6.39}, "no_cross_section": "The curves give none."}, "hole_capture": {"reaction": "In_Hf–S_O(+2) + h⁺ → In_Hf–S_O(+3)", "centre": "repulsive", "energy_released_eV": {"HSE06": 2.12, "DD-r²SCAN": 2.47, "HISS": 2.76, "r²SCAN": 1.16}, "barrier_on_the_curves_eV": {"HSE06": 0.0, "DD-r²SCAN": 0.01, "HISS": 0.01}, "Marcus's_barrier_eV": {"HSE06": 0.0, "DD-r²SCAN": 0.0, "HISS": 0.0, "r²SCAN": 0.1}, "emitted_light_eV": {"DD-r²SCAN": 0.2, "HISS": 0.19}, "absorbed_light_that_frees_the_carrier_eV": {"HSE06": 4.47, "DD-r²SCAN": 4.97, "HISS": 5.29, "r²SCAN": 3.49}, "doubts_on_the_cross_section": "The coupling was taken at a minimum beyond the stretch over which the curves follow one orbital, so it may be another orbital's. A point charge overstates the repulsion of so heavy or weakly screened a carrier.", "direct_multiphonon_cross_section_at_300_K_cm²": {"HSE06": 2e-19, "DD-r²SCAN": 1.5e-19, "HISS": 1.6e-19, "r²SCAN": 2.6e-21}, "its_range_among_the_hybrids_in_decades": 0.1, "in_HSE06": {"coupling_eV_per_u½Å": 0.02, "coupling_taken_at": "In_Hf–S_O(+3)", "Sommerfeld_factor_at_300_K": 6.9e-06, "coefficient_at_300_K_cm³_per_s": 1.3e-12, "cross_section_cm²": {"150 K": 6.5e-21, "450 K": 9.4e-19}, "its_activation_energy_near_300_K_eV": 0.11}}, "agreement_between_methods": {"the_level_lies": {"in the gap's lower half": "HSE06, DD-r²SCAN, HISS and r²SCAN"}, "the_electron's_capture_is": {"inverted": "HSE06, DD-r²SCAN, HISS and r²SCAN"}, "the_hole's_capture_is": {"not inverted": "HSE06 and r²SCAN", "inverted": "DD-r²SCAN and HISS"}, "range_of_λ_among_the_hybrids_as_percent_of_its_mean": 12}, "atoms_in_HSE06": {"orbital_that_takes_the_carrier": "By Löwdin's projections at x = 0.5 and one k-point, which can make like atoms differ, it has 41% on S1 (mostly p), 21% on O2 (mostly p) and 15% on O1 (mostly p), and 1% on the half of the atoms that is furthest from the defect.", "bonds_and_near_distances_that_change_most_Å_from_+3_to_+2": ["O2–S1 1.605 → 2.028", "Hf1–S1 3.041 → 3.398", "Hf3–S1 2.931 → 2.607", "Hf5–S1 3.606 → 3.386", "O1–In1 2.546 → 2.338", "Hf4–O1 2.384 → 2.177"], "columns": "atom | place at x = 0, in Å from the defect's middle | move to x = 1, in Å | moments at x = 0 and 1, in μB | Bader charges likewise", "nearest_atoms": ["S1 | 0.32 -1.04 0.41 | 0.06 0.05 0.38 | 0.00 0.42 | 1.15 0.32", "In1 | -0.83 1.42 0.14 | 0.05 -0.03 -0.01 | 0.00 0.02 | 1.99 2.00", "O1 | 0.40 -0.16 1.72 | -0.11 0.42 0.17 | 0.00 0.15 | -1.32 -1.24", "O2 | 0.88 -2.53 0.58 | 0.16 -0.34 -0.16 | 0.00 0.22 | -1.32 -1.20", "O3 | 1.10 2.08 0.44 | 0.05 0.06 -0.04 | 0.00 0.00 | -1.33 -1.33", "O4 | -1.42 2.73 -1.32 | 0.02 -0.02 0.00 | 0.00 0.00 | -1.37 -1.38", "O5 | -1.82 2.77 1.40 | 0.02 -0.02 -0.01 | 0.00 0.00 | -1.38 -1.38", "O6 | -1.60 0.10 -1.47 | 0.00 -0.01 0.02 | 0.00 0.02 | -1.38 -1.39", "O7 | -2.18 0.05 1.25 | -0.06 -0.03 -0.03 | 0.00 0.00 | -1.39 -1.39", "Hf1 | -0.27 -1.09 -2.58 | 0.00 0.00 0.03 | 0.00 0.01 | 2.75 2.75", "Hf2 | 2.65 -1.44 -0.36 | -0.08 -0.03 0.06 | 0.00 0.02 | 2.66 2.68", "O8 | 1.50 -2.07 -1.99 | 0.01 0.06 -0.05 | 0.00 0.01 | -1.37 -1.37", "O9 | 0.95 0.43 -3.10 | -0.02 0.04 0.02 | 0.00 0.00 | -1.36 -1.37", "O10 | -1.79 -2.55 1.39 | -0.06 -0.04 0.00 | 0.00 0.00 | -1.40 -1.40", "Hf3 | -1.23 -1.12 2.89 | 0.01 0.00 -0.06 | 0.00 0.01 | 2.76 2.74", "O11 | 0.52 -2.27 3.19 | 0.05 0.09 -0.09 | 0.00 0.04 | -1.35 -1.34", "Hf4 | 1.92 1.58 2.31 | 0.01 0.05 0.01 | 0.00 0.01 | 2.77 2.76", "Hf5 | 1.81 -3.63 2.43 | 0.00 0.00 -0.07 | 0.00 0.01 | 2.78 2.78"]}, "curves_in_HSE06": {"columns": "x | Q in u½Å | the cell's energy in eV above its own minimum, of In_Hf–S_O(+3) | of In_Hf–S_O(+2). Brackets mark a point that the curve leaves out, as one charge's electrons are changing their state there or before it, and a dash one that wasn't obtained.", "points": ["-0.75 | -3.36 | 2.630 | –", "-0.57 | -2.56 | 1.423 | –", "-0.39 | -1.75 | 0.622 | (2.933)", "-0.22 | -0.99 | 0.185 | (2.471)", "0.00 | 0.00 | 0.000 | (2.072)", "0.25 | 1.12 | 0.195 | 1.373", "0.50 | 2.25 | 0.679 | 0.633", "0.75 | 3.37 | 1.291 | 0.154", "1.00 | 4.50 | 1.899 | 0.000", "1.24 | 5.56 | 2.446 | 0.121", "1.53 | 6.89 | 3.187 | 0.576", "1.84 | 8.30 | (4.165) | 1.419", "2.14 | 9.62 | (5.366) | 2.618"]}, "host_crystal": {"primitive_cell_Å": ["5.1136 0.0000 -0.0068", "0.0000 5.1816 0.0000", "-0.8647 0.0000 5.2237"], "supercell_matrix": [[-1, 2, -1], [1, 2, 1], [2, -1, -1]], "nearest_image_Å": 12.4, "means_over_directions_in_r²SCAN": {"optical_permittivity": 4.55, "static_permittivity": 17.6, "mean_longitudinal_optical_phonon_meV": 83}, "masses_of_one_band_and_valley_in_HSE06": {"electron": {"density_of_states": 1.6, "harmonic_mean": 1.3}, "hole": {"density_of_states": 3.1, "harmonic_mean": 2.7}}}, "notes_on_the_results": {"notes_with_values_in_HSE06_unless_they_name_another_method": ["This In_Hf–S_O(+3) lies 0.30 eV above the lowest that was found at that charge, which lies on site 1 of O's 2 kinds (4 Hf at a mean 2.20 Å in the crystal). The level between the two charges' lowest states, which needs a change of site, is at 2.42 eV from the valence band's edge.", "In In_Hf–S_O(+3), S has left its site.", "In In_Hf–S_O(+2), S has left its site.", "In_Hf–S_O(+2) is never the lowest charge (a negative U), by at least 0.57 eV: +3 and +1 are equal at 1.84 eV from the valence band's edge, though their lowest states and its own aren't all on one kind of site.", "In HSE06, DD-r²SCAN, HISS and r²SCAN the level stops moving along the line before it reaches the conduction band. An excited state, which an extended curve may follow, or other motions could still take it there, so this doesn't show that electrons are captured slowly.", "In HSE06, DD-r²SCAN, HISS and r²SCAN the carrier changes its orbital on the defect between the minima. The curves keep to one orbital, so barriers beyond that change are less sure."]}, "run_times": ["HSE06 relaxation and search for lower electronic states in our DFT code, 4 runs (144 atoms): 29 to 45 s each on one H100.", "HSE06 in our DFT code: both charges' relaxations, the points of both curves, and the searches for lower electronic states (144 atoms): 237 s on one H100.", "HSE06 relaxation of the perfect supercell, and band edges in the primitive cell, in our DFT code (144 atoms): 19 s on one H200.", "HSE06 electron–phonon couplings with the band edges in our DFT code (144 atoms): 175 s on one H100.", "DD-r²SCAN in our DFT code: both charges' relaxations, the points of both curves, and the searches for lower electronic states (144 atoms): 356 s on one H100.", "DD-r²SCAN relaxation of the perfect supercell, and band edges in the primitive cell, in our DFT code (144 atoms): 17 s on one H200.", "HISS in our DFT code: both charges' relaxations, the points of both curves, and the searches for lower electronic states (144 atoms): 313 s on one H100.", "HISS relaxation of the perfect supercell, and band edges in the primitive cell, in our DFT code (144 atoms): 49 s on one H200.", "r²SCAN in our DFT code: both charges' relaxations, the points of both curves, and the searches for lower electronic states (144 atoms): 1,388 s on 32 vCPUs (Intel Xeon 6975P-C).", "r²SCAN relaxation of the perfect supercell, and band edges in the primitive cell, in our DFT code (144 atoms): 20 s on 32 vCPUs (AMD EPYC)."]}